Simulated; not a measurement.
{"formula": "FeBO3", "space_group": "R-3c", "property": "the phonon spectrum, its stability, and the vibrational entropy and zero-point energy", "method": {"name": "harmonic phonons, starting from the crystal as relaxed in r²SCAN+U (U = 2.5 eV on Fe)", "program": "dft", "settings": {"functional": "r2SCAN+U"}, "run_in": "r²SCAN+U", "as_run": ["Harmonic phonons with r²SCAN+U, by frozen waves at 4 distinct wavevectors, interpolated by phonopy from a superlattice that is at least 9 Å across. The LO–TO splitting is from Born charges and ε∞ found by perturbation theory with PBEsol+U, on the crystal as relaxed in that."], "by_quantity": ["standard entropy: r²SCAN+U, harmonic, at 298 K", "heat capacity: r²SCAN+U, harmonic, at constant volume, at 298 K", "highest phonon at Γ without LO–TO splitting: r²SCAN+U, harmonic"], "in_general": "Force constants come from frozen waves, after relaxing the crystal again if the functional is another, and the LO–TO splitting from Born charges. Anharmonicity is left out, so a structure that heat keeps stable can have imaginary modes. Soft modes depend strongly on the cell, and therefore on the functional. Nine in ten simple crystals' entropies lie within 6% of measured ones (76 tests; CRC Handbook; Robie and Hemingway, 1995). The DFT code gives the forces and Born charges. Our own scripts find the force constants and frequencies at the calculated wavevectors. phonopy interpolates between them, and the scripts sum over its modes."}, "notes": ["Dispersion: every mode's frequency in cm⁻¹ along three lines from Γ, in the reciprocal axes of the conventional cell, up to the wave that doubles the primitive cell. A point with * is interpolated. At ζ = 0 the modes have the field of a long wave along that line. On a superlattice under 10 Å across, a low mode with * can be off by half or more, as one was in HfVGe."], "values": {"has_no_imaginary_phonon_by_r²SCAN+U": true, "lowest_optical_phonon_at_Γ_(negative_if_imaginary)_by_r²SCAN+U_in_cm⁻¹": 222, "highest_phonon_at_Γ_without_the_LO_shift_by_r²SCAN+U_in_cm⁻¹": 1228, "lowest_phonon_among_the_waves_that_double_the_cell_(negative_if_imaginary)_by_r²SCAN+U_in_cm⁻¹": 148, "most_imaginary_phonon_(negative_or_0_if_there_is_none)_by_r²SCAN+U_in_cm⁻¹": 0, "top_of_the_phonon_spectrum_by_r²SCAN+U_in_cm⁻¹": 1343, "mean_phonon_frequency_by_r²SCAN+U_in_cm⁻¹": 540, "ratio_of_the_lowest_phonon_gap's_upper_edge_to_its_lower_(1_if_there_is_no_gap)_by_r²SCAN+U": 1.21, "zero-point_energy_by_r²SCAN+U_in_meV_per_atom": 100.5, "vibrational_entropy_at_298_K_by_r²SCAN+U_in_J/(K·mol_of_atoms)": 12.8, "harmonic_heat_capacity_at_298_K_by_r²SCAN+U_in_J/(K·mol_of_atoms)": 15.5}, "structure": {"cell": {"a": 4.633, "c": 14.535}, "sites": [["Fe", "6b", 0, 0, 0], ["B", "6a", 0, 0, 0.25], ["O", "18e", 0.2972, 0, 0.25]], "relaxed_in": "r²SCAN+U (U = 2.5 eV on Fe)", "starting_structure": "a measured one from the Crystallography Open Database"}, "notes_on_the_results": {"notes": ["Harmonic phonons with r²SCAN+U, by frozen waves at 4 distinct wavevectors, interpolated by phonopy from a superlattice that is at least 9 Å across. The LO–TO splitting is from Born charges and ε∞ found by perturbation theory with PBEsol+U, on the crystal as relaxed in that.", "Stability: no mode is imaginary at the wavevectors that were calculated, and the interpolation finds none between them, though it can miss a weak instability to a uniform strain.", "At Γ the optical modes are at 222 (×2), 232, 268 (×2), 270 (×2), 326, 344 (×2), 363, 387 (×2), 400, 496, 635 (×2), 653 (×2), 692, 735, 929, 936, 1210 (×2) and 1228 (×2) cm⁻¹. That is without the field of a longitudinal wave, with which the highest is 1343 cm⁻¹. No mode elsewhere is higher.", "On the zone's boundary, where a wave doubles the cell, the lowest mode at each point is 148 cm⁻¹ at q = (0, 1/2, 1), 149 cm⁻¹ at q = (0, 0, 3/2) and 179 cm⁻¹ at q = (1/2, 0, 1/2). The softest has 87% of its kinetic energy on Fe and 10% on O. Fe moves furthest. Here q is in the reciprocal axes of the conventional cell.", "Branches, with each element's share of their kinetic energy: 18 from 0 to 496 cm⁻¹ (59% O, 33% Fe); 4 from 602 to 669 cm⁻¹ (91% O); 2 from 692 to 769 cm⁻¹ (66% B, 33% O); 2 from 929 to 937 cm⁻¹ (99% O); 4 from 1210 to 1343 cm⁻¹ (74% B, 26% O). The widest gap between them spans 273 cm⁻¹. The lowest gap runs from 496 to 602 cm⁻¹, and the frequency of its upper edge is 1.21 times that of its lower edge.", "The mean frequency is 540 cm⁻¹. By element it is 243 for Fe, 886 for B and 524 for O. At 298 K the root-mean-square displacement along one axis, averaged over all directions, is 0.061 Å for Fe, 0.064 Å for B and 0.069 Å for O. On a superlattice under 10 Å across they may be off by 5% or more, since it has few of the long waves on which they rest.", "The zero-point energy is 100.5 meV per atom, and the vibrational free energy, with it, is 85 meV per atom at 298 K, 23 at 600 K and −109 at 1000 K. At 298 K the entropy is 12.8 and the heat capacity at constant volume 15.5 J/(K·mol of atoms), which is 62% of 3R. These leave out anharmonicity, thermal expansion and the spins' part.", "Along (ζ, 0, 0), ζ = 0: 0 (×3), 222, 230, 232, 268, 270 (×2), 275, 326, 344, 363, 387 (×2), 400, 456, 496, 635 (×2), 653, 669, 692, 735, 929, 936, 1210, 1228 (×2), 1343; ζ = 3/4*: 129, 131, 183, 211, 225, 244, 270, 284, 289, 304, 320, 339, 364, 367, 393, 402, 427, 455, 620, 626, 650, 651, 730, 734, 932, 932, 1221, 1235, 1263, 1267; ζ = 3/2: 148, 156, 181, 183, 239, 240, 273, 283, 288, 308, 343, 348, 361, 386, 396, 407, 409, 427, 605, 609, 644, 668, 708, 718, 935, 935, 1234, 1236, 1247, 1330.", "Along (ζ, ζ, 0), ζ = 0: as above; ζ = 1/3*: 162, 177, 188, 189, 242, 251 (×2), 257, 311, 312, 332, 345, 349, 373, 377, 404, 420, 430, 614, 618, 648, 653, 711, 711, 935, 935, 1236, 1237, 1295, 1296; ζ = 1/2: 148, 156, 181, 183, 239, 240, 273, 283, 288, 308, 343, 348, 361, 386, 396, 407, 409, 427, 605, 609, 645, 668, 708, 718, 935, 935, 1234, 1236, 1247, 1330.", "Along (0, 0, ζ), ζ = 0: 0 (×3), 222 (×2), 268 (×2), 270 (×2), 312, 326, 344 (×2), 363, 387 (×2), 464, 496, 635 (×2), 653 (×2), 735, 769, 929, 936, 1210 (×2), 1228 (×2); ζ = 3/4*: 78 (×2), 131, 203 (×2), 263 (×2), 286 (×2), 302, 322, 349 (×2), 357, 384 (×2), 467, 490, 636 (×2), 651 (×2), 746, 769, 930, 935, 1212 (×2), 1225 (×2); ζ = 3/2: 149 (×4), 236 (×2), 280 (×4), 341 (×2), 368 (×4), 477 (×2), 643 (×4), 763 (×2), 932 (×2), 1219 (×4)."]}, "run_times": {"this_calculation": ["r²SCAN+U single point (10 atoms, 200 k-points, spin-polarised): 10 s on 4 vCPUs (Intel Xeon).", "r²SCAN+U single point, 30 runs (spin-polarised): from 7 s (10 atoms, 200 k-points) to 25 s (20 atoms, 100 k-points) on 16 vCPUs, summing to 6.5 min.", "PBEsol+U single point, 2 runs (10 atoms, spin-polarised): 5 s (100 k-points) and 9 s (448 k-points) on 4 vCPUs (Intel Xeon).", "PBEsol+U relaxation (10 atoms, 100 k-points, spin-polarised, 6 steps): 9 s on 4 vCPUs (Intel Xeon).", "PBEsol+U single point with band energies (10 atoms, 448 k-points, bands at 139 k-points, spin-polarised): 5 s on 16 vCPUs (AMD EPYC).", "PBEsol+U single point with band energies (10 atoms, 448 k-points, bands at 58 k-points, spin-polarised): 21 s on 4 vCPUs (Intel Xeon).", "PBEsol+U DFPT permittivity and Born charges with their ground state (10 atoms, 196 k-points, 256-point k-mesh for the field's response in a reduced basis, spin-polarised): 4.5 min on 16 vCPUs (Intel Xeon).", "phonopy, phonon spectrum and thermal properties from given force constants (10 atoms): 4 s on 4 vCPUs (Intel Xeon).", "phonopy, phonon dispersion from given force constants (10 atoms): 1 s on 4 vCPUs (Intel Xeon).", "Together these used 3.0 vCPU-hours."]}}